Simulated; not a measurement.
{"formula": "Rh3Si4", "space_group": "Pnma", "property": "surface energy and work function", "of": {"face": "(0 0 1)", "termination": "Si, with Rh at 0.20 Å beneath it as cut"}, "method": {"name": "r²SCAN on a slab", "program": "dft", "known_error": "In our r²SCAN tests, work functions were 0.2 eV too low on average and up to 0.7 (37 faces of 16 crystals), and five elements' mean surface energies within 21% of measurement; compounds' are untested."}, "notes": ["The surface stress is rough: in our test on one face of a metal, it went from 0.8 to 1.9 N/m with the mesh and the thickness.", "The cut breaks 23.5 Rh–Si (2.32 to 2.52 Å), 5.9 Rh–Rh (2.91 Å) and 5.9 Si–Si (2.64 Å) bonds per nm², for the two new faces together.", "The slab is bare and stoichiometric. A learned potential (PET-OMat) chose its cut and starting positions, from which r²SCAN relaxed it. A reconstruction may have been missed, and no other thickness was tried."], "caution": "Some of these results are doubtful; see the notes after them.", "structure": {"cell": {"a": 18.81, "b": 3.622, "c": 5.828}, "sites": [["Rh", "4c", 0.0322, 0.25, 0.1884], ["Rh", "4c", 0.1763, 0.25, 0.0051], ["Rh", "4c", 0.3256, 0.25, 0.1147], ["Si", "4c", 0.1431, 0.25, 0.3881], ["Si", "4c", 0.2683, 0.25, 0.7231], ["Si", "4c", 0.4098, 0.25, 0.4296], ["Si", "4c", 0.4507, 0.25, 0.9806]], "relaxed_in": "r²SCAN", "starting_structure": "a calculated one from the Materials Project", "slab": {"atoms": 56, "thickness_A": 11.7, "surface_cell": {"a": 3.62, "b": 18.81, "gamma": 90.0}}}, "values": {"surface_energy_J_per_m2": 1.83, "work_function_eV": 4.64, "tensile_surface_stress_averaged_over_directions_N_per_m": 1.2, "outer_atoms_move_out_from_slab_middle_A": {"Si": -0.29}}, "ground_state": {"method": "r²SCAN", "program": "dft", "energy_above_hull_meV_per_atom": 0, "magnetic_order": "none"}, "notes_on_the_results": {"notes": ["Relaxing moves Si atoms by up to 1.0 Å, so the values are of a face that has rearranged, and may no longer end as it was cut.", "Another cut of this face gives 1.93 J/m²."]}, "run_times": {"this_property": ["The learned potential PET-OMat, first guess at the structure, which DFT may not use (28 atoms): 14 s on 4 vCPUs (AMD EPYC).", "The learned potential PET-OMat, screening and relaxations of candidate slabs, 4 runs: from 85 s (at most 112 atoms, 1 face) to 3.7 min (at most 112 atoms, 12 faces) on 16 vCPUs, summing to 10 min.", "r²SCAN relaxation in a fixed cell (112 atoms, 12 k-points, cell with vacuum, 5 steps): 7 s on one H100 GPU.", "r²SCAN single point (112 atoms, 24 k-points, cell with vacuum): 6 s on one H100 GPU.", "r²SCAN single point (28 atoms, 528 k-points): 6.5 min on 4 vCPUs (Intel Xeon Platinum 8175M).", "r²SCAN relaxation in a fixed cell, 3 runs (cell with vacuum): from 43 s (28 atoms, 70 k-points, 6 steps) to 69 s (56 atoms, 20 k-points, 6 steps) on 16 vCPUs (AMD EPYC), summing to 2.9 min.", "r²SCAN single point, 5 runs: from 35 s (28 atoms, 540 k-points) to 64 s (56 atoms, 45 k-points, cell with vacuum) on 16 vCPUs (AMD EPYC), summing to 3.8 min.", "Together these used 5.0 vCPU-hours and 13 s of an H100.", "These runs were for 4 cuts of its faces together."]}}